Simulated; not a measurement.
{"formula": "TiCr3Ge2C2", "space_group": "P3m1", "property": "electric field gradients and quadrupole couplings", "method": {"name": "r²SCAN", "program": "dft", "known_error": "In our tests on 74 crystals, none a known magnet or with a U, 83 quadrupole couplings lay typically 10% from the measured ones, but small ones can be far off, and in four salts with nearly degenerate d orbitals Fe's Mössbauer splittings were mostly 1.6 to 3 times too large."}, "notes": ["The gradients are for atoms at rest. Vzz is the tensor's principal value of largest size. A coupling is the size of eQVzz/h, for the isotope's tabulated quadrupole moment Q (Stone, IAEA, INDC(NDS)-0833, 2021). A site's number counts its element's sites in the structure's order.", "The gradients are those of the magnetic state, whose order, uneven filling of the orbitals or slight distortion can give a site a gradient or an asymmetry that the structure's symmetry forbids. Where it makes a site's atoms differ, the largest is given. An NQR line leaves out the hyperfine field of that order, which would split it.", "The remaining notes are on the crystal's structure and ground state.", "r²SCAN puts the magnetic metals Cr, Fe and Co too low in energy beside many of their compounds, so one that has been made can seem unstable, most of all where that element is among its competing phases.", "r²SCAN can give a metal moments that are too large, or that the real one lacks, and can choose the wrong order."], "structure": {"cell": {"a": 3.037, "c": 12.308}, "sites": [["Ti", "1a", 0, 0, 0], ["Cr", "1a", 0, 0, 0.3326], ["Cr", "1b", "1/3", "2/3", 0.4979], ["Cr", "1b", "1/3", "2/3", 0.822], ["Ge", "1a", 0, 0, 0.6603], ["Ge", "1b", "1/3", "2/3", 0.1687], ["C", "1c", "2/3", "1/3", 0.4158], ["C", "1c", "2/3", "1/3", 0.9021]], "relaxed_in": "r²SCAN", "starting_structure": "a calculated one, made by putting other elements into a structure from the Materials Project or the Crystallography Open Database and relaxing it with the learned potential PET-OMat"}, "values": {"sites": {"Ti": {"Vzz_1e21_V_per_m2": 0.68, "asymmetry": 0.0, "Vzz_axis": "along c", "isotope": "49Ti", "quadrupole_coupling_size_MHz": 4.08, "highest_NQR_line_MHz": 0.874}, "Cr1": {"Vzz_1e21_V_per_m2": 0.0}, "Cr2": {"Vzz_1e21_V_per_m2": 0.12, "asymmetry": 0.0, "isotope": "53Cr", "quadrupole_coupling_size_MHz": 0.43, "highest_NQR_line_MHz": 0.215}, "Cr3": {"Vzz_1e21_V_per_m2": 0.31, "asymmetry": 0.0, "isotope": "53Cr", "quadrupole_coupling_size_MHz": 1.14, "highest_NQR_line_MHz": 0.569}, "Ge1": {"Vzz_1e21_V_per_m2": -19.8, "asymmetry": 0.0, "isotope": "73Ge", "quadrupole_coupling_size_MHz": 93.7, "highest_NQR_line_MHz": 15.6}, "Ge2": {"Vzz_1e21_V_per_m2": -19.5, "asymmetry": 0.0, "isotope": "73Ge", "quadrupole_coupling_size_MHz": 92.2, "highest_NQR_line_MHz": 15.4}, "C1": {"Vzz_1e21_V_per_m2": 0.21, "asymmetry": 0.0}, "C2": {"Vzz_1e21_V_per_m2": 0.18, "asymmetry": 0.0}}}, "ground_state": {"method": "r²SCAN", "program": "dft", "energy_above_hull_meV_per_atom": 15, "magnetic_order": "ferrimagnetic"}, "notes_on_the_results": {"notes": ["At Cr1, Vzz is under 0.005 in size, and is counted as zero.", "At Cr2, Cr3, Ge1, Ge2, C1 and C2, a coarser mesh of k-points may change the gradient by up to a quarter, or by 0.04 × 10²¹ V/m² where it is small."]}, "run_times": {"this_property": ["r²SCAN single point with electric field gradients, 2 runs (8 atoms, spin-polarised): 1.9 min (2,178 k-points) and 2.0 min (4,500 k-points) on 16 vCPUs (AMD EPYC)."]}}